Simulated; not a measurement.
{"formula": "GdFe4Al8", "space_group": "I4/mmm", "property": "magnetic ground state among collinear orders", "method": {"name": "r²SCAN", "program": "dft", "known_error": "On metals of V to Ni other than oxides and halides in our tests, it told rightly whether a magnet has a net moment or is an antiferromagnet in 82 of 96, made strong magnets' net moments 14% too large on average, and gave moments to 13 of 22 that have no magnetic order. Its competing phases and elements may have used one too. Put on one zero, their energies agreed within 0.13 meV per atom in nine of ten, but about one magnetic run in fifty ended in another state."}, "notes": ["The moments are spins alone, and a site's is that within a sphere whose radius is about 0.4 of its atom's shortest bond.", "A label such as Al1 counts that element's sites, in the structure's order.", "The polarisation is averaged over about 0.1 eV.", "Moments that are too large can reverse the polarisation's sign, as they do in iron.", "In our tests r²SCAN made most magnetic metals' net moments too large, a few by over half. A weak moment can be several times too large, and even a large one may not be real."], "caution": "Some of these results are doubtful; see the notes after them.", "values": {"magnetic_order": "ferrimagnetic", "kind_of_order_is_decided_in_this_method": true, "net_moment_μB_per_formula_unit": 0.02, "magnetisation_T": 0.001, "site_moments_μB": {"Gd": 7.19, "Fe": -2.03, "Al1": 0.03, "Al2": 0.05}, "spin_polarisation_at_fermi_level_percent": 43, "list_of_orders": [{"order": "the ground state's order (spins opposed in none of the Fe–Fe pairs at 2.49 Å, none at 4.37 Å and all of the Fe–Gd pairs at 3.33 Å)", "energy_meV_per_magnetic_atom": -25}, {"order": "spins opposed in none of the Fe–Fe pairs at 2.49 Å, half at 4.37 Å and half of the Fe–Gd pairs at 3.33 Å", "energy_meV_per_magnetic_atom": -10.0}, {"order": "spins opposed in none of the Fe–Fe pairs at 2.49 Å, all at 4.37 Å and half of the Fe–Gd pairs at 3.33 Å", "energy_meV_per_magnetic_atom": -7.4}, {"order": "parallel spins", "energy_meV_per_magnetic_atom": 0}, {"order": "spins opposed in all of the Fe–Fe pairs at 2.49 Å, all at 4.37 Å and half of the Fe–Gd pairs at 3.33 Å", "energy_meV_per_magnetic_atom": 191}]}, "structure": {"cell": {"a": 8.738, "c": 5.001}, "sites": [["Gd", "2a", 0, 0, 0], ["Fe", "8f", 0.25, 0.25, 0.25], ["Al", "8i", 0.3419, 0, 0], ["Al", "8j", 0.2779, 0.5, 0]], "relaxed_in": "r²SCAN", "starting_structure": "a calculated one from the Materials Project"}, "ground_state": {"method": "r²SCAN", "program": "dft", "energy_above_hull_meV_per_atom": 0}, "notes_on_the_results": {"notes": ["By their coarse meshes of k-points, the list's energies can be several meV off.", "Spins are parallel out to 2.50 Å, and opposed in all of the Fe–Gd pairs at 3.33 Å and in none of the Fe–Fe pairs at 4.37 Å.", "This is the lowest state found from 17 collinear starts. The list's distances and energies, per Gd or Fe atom, are from rougher runs with fewer k-points, on the structure relaxed from parallel spins. With the two compared states relaxed and with the full k-points, this state lies 25 meV per Gd or Fe atom below parallel spins. The list leaves out further states, from +67 up."]}}